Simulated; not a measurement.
{"formula": "Tl2WI2Cl4", "space_group": "C2/m", "property": "orbital make-up of the electronic states", "method": {"name": "r²SCAN+U+rVV10 (U = 3 eV on W), with Löwdin's projections of the states", "program": "our DFT code", "known_error": "In our tests on eleven compounds of Cr to Ni, VASP's U, which acts on other orbitals than our DFT code's, gave the d states 1 to 9 points more of the valence edge, in one made the lowest empty state another band's, and moved the d states' centre up by up to 0.4 eV and the anion's p down by up to 0.6 in the five where those were compared, while another choice of orbitals often changes a share by 10 to 60% of itself."}, "notes": ["Our DFT code projects the states on free atoms' orbitals, made orthogonal by Löwdin's method, and our own script averages over energy, so counts and shares are approximate.", "A shell's centre is the mean energy of the middle 80% of its filled states, over all its element's atoms, and its marks are the means around their 10% and 90% points. Its count includes its share of the bonds, so a formally empty shell has one too.", "Energies are from the valence-band top, and states are counted down to −17 eV. A shell may have gaps between its marks, so its centre is a mean and needn't be a level. Weight in a distant band can pull a mark far out, and the centre too.", "The U lowers the filled states of the shell that it acts on and raises the empty ones, so these figures depend on its size.", "The shares of the highest filled and the lowest empty state are means over any states that are degenerate with them. Those within 0.3 eV can differ, since a flatter band nearby can outweigh that state.", "The rest of the states lies in shells that aren't named, such as most elements' outer s, or in no orbital, as between the atoms. Most metals' empty p shells aren't projected on, so their neighbours' counts and shares take in part of that weight.", "These states are calculated without spin–orbit coupling, which would split I 5p, Tl 6p and W 5d.", "The remaining notes are on the crystal's structure and ground state.", "The magnetic orders were compared without spin–orbit coupling, which is strong on W, and can change which is lowest.", "r²SCAN+U+rVV10 can choose the wrong magnetic order, or give one to a crystal that really has none."], "caution": "The crystal's structure or ground state is in some doubt; see the notes after the results.", "values": {"filled_shells": {"Tl 6s": {"electrons_per_atom": 2.0, "centre_eV": -3.97, "lower_mark_eV": -5.3, "upper_mark_eV": -1.1}, "Tl 6p": {"electrons_per_atom": 0.8, "centre_eV": null, "lower_mark_eV": null, "upper_mark_eV": -0.9}, "W 5d": {"electrons_per_atom": 4.3, "centre_eV": null, "lower_mark_eV": null, "upper_mark_eV": -0.7}, "I 5p": {"electrons_per_atom": 5.2, "centre_eV": -1.65, "lower_mark_eV": -4.0, "upper_mark_eV": -0.5}, "Cl 3p": {"electrons_per_atom": 5.4, "centre_eV": -3.04, "lower_mark_eV": -4.9, "upper_mark_eV": -1.4}}, "shares_within_0.3_eV_of_the_valence_band_top_percent": {"I 5p": 56, "W 5d": 20, "Cl 3p": 10, "Tl 6s": 10, "Tl 6p": 2, "the rest": 1}, "shares_within_0.3_eV_of_the_conduction_band_bottom_percent": {"W 5d": 73, "Cl 3p": 20, "Tl 6p": 4, "the rest": 2}, "shares_of_the_highest_filled_state_percent": {"I 5p": 61, "W 5d": 17, "Tl 6s": 11, "Cl 3p": 8, "Tl 6p": 1, "the rest": 1}, "shares_of_the_lowest_empty_state_percent": {"W 5d": 74, "Cl 3p": 17, "Tl 6p": 6, "the rest": 2}}, "structure": {"cell": {"a": 13.191, "b": 7.012, "c": 7.106, "beta": 123.25}, "sites": [["Tl", "4i", 0.2478, 0, 0.7961], ["W", "2a", 0, 0, 0], ["I", "4i", 0.2515, 0, 0.3045], ["Cl", "8j", 0.0209, 0.2392, 0.7862]], "relaxed_in": "r²SCAN+U+rVV10 (U = 3 eV on W)", "starting_structure": "a calculated one from the Alexandria database"}, "ground_state": {"method": "r²SCAN+U+rVV10", "program": "our DFT code", "energy_above_hull_meV_per_atom": 10, "magnetic_order": "antiferromagnetic"}, "notes_on_the_results": {"notes": ["Part of Tl 6p lies far down, among the s bands, which pull its lower mark down to −14.2 eV, and can pull its centre too, which comes out at −4.55 eV, so neither is given as a value.", "Part of W 5d lies far down, among the s bands, which pull its lower mark down to −8.1 eV, and can pull its centre too, which comes out at −3.61 eV, so neither is given as a value.", "The remaining notes are on the crystal's structure and ground state.", "The electrons with a U may settle in several states, and this is the lowest that a search found in this cell.", "The gap in r²SCAN+U+rVV10 may be too narrow, but a U on Mo or W can also open a gap in a crystal that is really a metal."]}, "run_times": {"this_property": ["Our DFT code, r²SCAN+U+rVV10 single point with density of states (18 atoms, 48 k-points, 320-point k-mesh for the density of states, spin-polarised): 92 s on 16 vCPUs (Intel Xeon)."]}}